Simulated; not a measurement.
{"series": "on amorphous InGaZnO₄ with 6.9 OH per nm²: Ta(NMe₂)₅ loses one NMe₂ after another, the first as it arrives from the gas", "what_changes": "the number of ligands already lost", "about": "These values are gathered from the members' own records, and the series may have further members that aren't given here. A pair of members is compared in the methods that have both. The methods disagree on it if two put it in opposite orders, each by more than any stated margin, and it's otherwise too close to tell if one is within that margin. Signs are counted likewise. A percentage is null where the mean size is within the margin. Agreement between methods doesn't show that they're right.", "quantities": [{"quantity": "the barrier from the lowest earlier minimum on the surface to the saddle, in eV", "methods_and_checks": ["Plane-wave PAW DFT on slabs in the DFT code, with no zero-point terms. A learned potential proposed the structures, r²SCAN+rVV10 converged them, and any other method is a single point on those. This sort of step missed our check against measurements. Against 4 measured apparent activation energies, of silanes with silica's OH and of water with Al–CH₃, with zero-point terms added, r²SCAN+rVV10 was off by 0.27 eV on average (31% of their mean size), and too low in 2. On the same structures the error was 0.26 eV (30%) in HSE06-D3(BJ), 0.28 eV (33%) in rev-vdW-DF2, 0.48 eV (56%) in RPBE. Of 5 differences over 0.3 eV between those cases, r²SCAN+rVV10 had the right sign in 3, and was off by 0.45 eV (55%) on average. One reference was measured in supercritical CO₂, and one is our slope through two measured rates. No barrier of a metal precursor, or on a nitride, was checked. As a rough test of energies, one molecule's ligand exchanges in r²SCAN+rVV10 released this share of a whole cycle's measured heat, which includes the film's condensation: 72% for Al₂O₃. RPBE has no dispersion term, so can put a state that dispersion binds, as it does a large adsorbed molecule, far too high. The methods' agreement is therefore also counted without it."], "members": [{"member": "0", "note": "Its own record lists a doubt. It lies at whichever site of one amorphous patch its own search chose, so a difference from another member can be that of their sites. Its saddle is very loose, or another motion's.", "r²SCAN+rVV10": 0.29, "HSE06-D3(BJ)": 0.27, "rev-vdW-DF2": 0.3, "RPBE": 0.26}, {"member": "1", "note": "Its own record lists a doubt. It lies at whichever site of one amorphous patch its own search chose, so a difference from another member can be that of their sites.", "r²SCAN+rVV10": 0.96, "HSE06-D3(BJ)": 1.04, "rev-vdW-DF2": 0.96, "RPBE": 1.19, "ωB97M-V": 1.15}], "agreement": {"margin": 0.03, "all methods but RPBE": {"on_each_member's_sign": {"agree": 2, "disagree": 0}, "on_each_pair's_order": {"agree": 1, "disagree": 0}}, "all methods": {"on_each_member's_sign": {"agree": 2, "disagree": 0}, "on_each_pair's_order": {"agree": 1, "disagree": 0}}, "HSE06-D3(BJ) against r²SCAN+rVV10": {"on_each_member's_sign": {"agree": 2, "disagree": 0}, "on_each_pair's_order": {"agree": 1, "disagree": 0}, "mean_difference": 0.03, "mean_absolute_difference_as_percent_of_the_mean_size": 8.0, "mean_absolute_difference_in_changes_between_members_as_percent_of_their_mean_size": 14.9}, "rev-vdW-DF2 against r²SCAN+rVV10": {"on_each_member's_sign": {"agree": 2, "disagree": 0}, "on_each_pair's_order": {"agree": 1, "disagree": 0}, "mean_difference": 0.005, "mean_absolute_difference_as_percent_of_the_mean_size": 0.8, "mean_absolute_difference_in_changes_between_members_as_percent_of_their_mean_size": 1.5}, "RPBE against r²SCAN+rVV10": {"on_each_member's_sign": {"agree": 2, "disagree": 0}, "on_each_pair's_order": {"agree": 1, "disagree": 0}, "mean_difference": 0.1, "mean_absolute_difference_as_percent_of_the_mean_size": 20.8, "mean_absolute_difference_in_changes_between_members_as_percent_of_their_mean_size": 38.8}}}]}